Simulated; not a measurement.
{"formula": "YNi2Cu10", "space_group": "Fmmm", "property": "relaxed structure and formation energy", "method": {"name": "r²SCAN", "program": "dft", "known_error": "On alloys and other crystals with few anions or none in our tests, it missed measured formation enthalpies by 0.05 eV per atom and volumes by 1.5% on average. Its competing phases and elements may have used any of our builds. Put on one zero, their energies agreed within 0.13 meV per atom in nine of ten, but about one magnetic run in fifty ended in another state."}, "notes": ["A learned potential took the relaxation's first steps, and DFT finished it. No distortion of lower symmetry was looked for, except any that an order of spins or orbitals brings, so the crystal may be unstable against one.", "The hull is built from a list of measured and predicted phases of these elements, in the same method. Most of those were relaxed by a learned potential and then loosely by DFT, which in a few left the potential's cell as it was.", "In our tests the cohesive energies of 22 transition metals missed by 0.4 eV per atom on average, and a compound carries its elements' errors in proportion.", "The states at the Fermi level are averaged over about 0.1 eV.", "A label such as Cu1 counts that element's sites, in the structure's order.", "The formation energy is relative to hcp Y (ferromagnetic in r²SCAN, unlike the real metal; the moments lower that metal by about 40 meV per Y atom), ferromagnetic fcc Ni and fcc Cu.", "Our list of phases has no other structure of this formula, so none was compared."], "values": {"formation_energy_eV_per_atom": -0.085, "energy_above_hull_meV_per_atom": 27, "cohesive_energy_eV_per_atom": 4.11, "band_gap_eV": 0.0, "states_at_fermi_level_per_eV_per_atom": 0.47, "unenhanced_sommerfeld_coefficient_mJ_per_K2_per_mol_of_atoms": 1.11, "density_g_per_cm3": 8.48, "volume_Å3_per_atom": 12.67, "magnetic_order": "none", "dimensions_of_bonding": 3, "is_polar": false, "nearest_neighbours_Å": {"Cu–Cu": 2.38, "Ni–Ni": 2.38, "Ni–Cu": 2.4, "Y–Cu": 2.94}, "neighbours": {"Y": "16 Cu (4 at 2.94, 8 at 3.02 and 4 at 3.19 Å) and 4 Ni at 3.16 Å", "Ni": "2 Ni at 2.38 Å, 8 Cu (4 at 2.40 and 4 at 2.53 Å) and 2 Y at 3.16 Å [icosahedron]", "Cu1": "10 Cu (2 at 2.38, 4 at 2.42 and 4 at 2.57 Å) and 2 Y at 3.19 Å [icosahedron]", "Cu2": "2 Ni at 2.40 Å, 8 Cu at 2.42 to 2.65 Å and 2 Y at 3.02 Å [distorted icosahedron]", "Cu3": "11 Cu at 2.43 to 2.97 Å, 2 Ni at 2.53 Å and 1 Y at 2.94 Å"}, "lowest_mixture_of_other_formulas": [{"formula": "Cu", "share_of_atoms": 0.538}, {"formula": "YNi2Cu3", "space_group": "P6/mmm", "share_of_atoms": 0.462, "formation_energy_eV_per_atom": -0.243, "structure_is_by_analogy": true}], "energy_above_that_mixture_meV_per_atom": 27}, "structure": {"cell": {"a": 4.764, "b": 11.693, "c": 11.831}, "sites": [["Y", "4a", 0, 0, 0], ["Ni", "8e", 0.25, 0.25, 0], ["Cu", "8d", 0.25, 0, 0.25], ["Cu", "16m", 0, 0.1123, 0.3889], ["Cu", "16m", 0, 0.1792, 0.1749]], "relaxed_in": "r²SCAN", "before_relaxation": {"source": "a calculated one from the Alexandria database", "space_group": "Fmmm", "cell": {"a": 4.824, "b": 11.854, "c": 11.955}, "sites": [["Y", "4a", 0, 0, 0], ["Ni", "8e", 0.25, 0.25, 0], ["Cu", "8d", 0.25, 0, 0.25], ["Cu", "16m", 0, 0.1119, 0.3895], ["Cu", "16m", 0, 0.1789, 0.1745]]}}, "notes_on_the_results": {"notes": ["The relaxed crystal is itself among the listed phases, one from Alexandria.", "No lower state came from starting with parallel or opposed spins."]}, "run_times": {"relaxation_and_ground_state": ["The learned potential PET-OMat, first guess at the structure, which DFT may not use (13 atoms): 10 s on 4 vCPUs (AMD EPYC).", "r²SCAN single point, 6 runs (13 atoms): from 15 s (180 k-points, light settings) to 56 s (180 k-points, spin-polarised, light settings) on 4 vCPUs, summing to 2.7 min.", "r²SCAN single point, 6 runs: from 11 s (13 atoms, 180 k-points, spin-polarised, light settings) to 71 s (26 atoms, 128 k-points, spin-polarised, light settings) on 16 vCPUs, summing to 2.8 min.", "r²SCAN relaxation, 2 runs (13 atoms): 12 s (256 k-points, 6 steps) and 23 s (648 k-points, 4 steps) on 16 vCPUs (AMD EPYC).", "r²SCAN single point with band energies (13 atoms, 256 k-points, bands at 218 k-points): 19 s on 16 vCPUs (AMD EPYC).", "Together these used 70 vCPU-minutes."]}}